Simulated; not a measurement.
{"formula": "Ni2Zn3Si", "space_group": "Fd-3m", "property": "thermal expansion", "method": {"name": "the quasi-harmonic approximation to first order (Grüneisen's relation), by finite displacements in r²SCAN", "program": "The DFT code for the forces and stresses, with our own scripts for the phonons and their sums", "known_error": "In our test of r²SCAN on 24 metals, mostly elements, the mean coefficient near 300 K was typically 10% from the measured one, and nine in ten were within 27%."}, "notes": ["The phonons are frozen waves at one special wavevector, in a supercell of 48 atoms, with the crystal pulled and pushed by up to 0.8%.", "The modes and the stiffness are kept as at 0 K, so above 300 K a real crystal's coefficient usually rises further than these do.", "The full quasi-harmonic approximation, which lets the crystal soften as it swells, is no surer than the first order. Here the full approximation takes each frequency as a straight line in the strain. In our test on seven cubic crystals, a fifth to a third of its rise over the first-order value came from that simplification.", "In our test, a finer set of wavevectors typically moved the Grüneisen parameter of a group of modes by under 0.1, but by up to 0.4, and its mean frequency by up to 6%.", "The listed modes are at the volume of 0 K, and their Grüneisen parameters are for pressure from all sides. A single mode's is less sure than a group's, above all at a low frequency.", "Left out are defects, melting and other changes of phase, and any anharmonicity beyond the modes' shift with strain.", "In our test the first-order coefficient in plain r²SCAN was 15% too low for Ti, and 11% for Cu.", "A mean coefficient is over the directions, and at one temperature unless a range is named. The bulk moduli are Reuss's bound. Those at 0 and 300 K are the static lattice's at those temperatures' volumes, so they have only the softening that comes from swelling. The modes are grouped by frequency, and their Grüneisen parameters are weighted by heat capacity. Those, the thermal pressures and any compliances are at the volume of 0 K with zero-point motion, and the mean coefficient is the thermal pressure over three times the modulus there."], "caution": "Some of these results are doubtful; see the notes after them.", "structure": {"origin_choice": 2, "cell": {"a": 10.591}, "sites": [["Ni", "32e", 0.2113, 0.2113, 0.2113], ["Zn", "48f", 0.4377, 0.125, 0.125], ["Si", "16c", 0, 0, 0]], "relaxed_in": "r²SCAN", "starting_structure": "a calculated one from the Materials Project"}, "values": {"mean_linear_expansion_at_300_K_1e-6_per_K": 14.0, "mean_linear_expansion_by_temperature_1e-6_per_K": {"100 K": 9.0, "200 K": 12.9, "300 K": 14.0, "400 K": 14.5, "500 K": 14.8, "700 K": 15.0, "1000 K": 15.2, "1300 K": null}, "mean_linear_expansion_from_300_to_1000_K_1e-6_per_K": 14.9, "fully_quasi_harmonic_expansion_at_300_K_1e-6_per_K": 15.2, "electrons_part_of_expansion_1e-6_per_K": 0.1, "mean_gruneisen_parameter_at_300_K": 2.01, "mean_frequency_by_third_of_the_modes_cm-1": {"lowest": 100, "middle": 165, "highest": 295}, "gruneisen_parameter_by_third_of_the_modes": {"lowest": 2.1, "middle": 1.9, "highest": 2.0}, "part_of_mean_expansion_by_third_of_the_modes_1e-6_per_K": {"lowest": 5.1, "middle": 4.6, "highest": 4.2}, "thermal_pressure_at_300_K_MPa_per_K": 6.2, "zero_point_swelling_percent_of_volume": 0.6, "volume_at_300_K_Å3_per_atom": 12.56, "density_at_300_K_g_per_cm3": 7.53, "static_bulk_modulus_GPa": 152, "bulk_modulus_at_0_K_GPa": 148, "bulk_modulus_at_300_K_GPa": 143, "heat_capacity_at_constant_pressure_at_300_K_J_per_K_mol_atoms": 23.9, "specific_heat_at_300_K_J_per_g_K": 0.419, "electrons_part_of_heat_capacity_J_per_K_mol_atoms": 0.2, "calculated_wavevectors": [{"at": "X", "modes_as_cm-1_and_gruneisen_parameter": [[66, 2.0], [66, 2.0], [76, 1.9], [76, 1.9], [90, 2.0], [90, 2.0], [93, 2.0], [93, 2.0], [94, 2.1], [94, 2.1], [96, 2.1], [96, 2.1], [102, 2.4], [102, 2.4], [106, 2.1], [106, 2.1], [107, 1.9], [107, 1.9], [120, 2.5], [120, 2.5], [121, 2.4], [121, 2.4], [133, 1.7], [133, 1.7], [133, 2.0], [133, 2.0], [138, 2.3], [138, 2.3], [147, 2.5], [147, 2.5], [150, 1.5], [150, 1.5], [156, 1.6], [156, 1.6], [161, 1.9], [161, 1.9], [163, 1.7], [163, 1.7], [165, 1.9], [165, 1.9], [174, 2.04], [174, 2.04], [191, 2.11], [191, 2.11], [201, 1.67], [201, 1.67], [204, 2.24], [204, 2.24], [211, 2.16], [211, 2.16], [222, 2.16], [222, 2.16], [224, 1.91], [224, 1.91], [248, 2.17], [248, 2.17], [261, 2.17], [261, 2.17], [275, 2.08], [275, 2.08], [305, 1.96], [305, 1.96], [307, 1.78], [307, 1.78], [311, 2.07], [311, 2.07], [313, 1.94], [313, 1.94], [423, 1.85], [423, 1.85], [435, 1.76], [435, 1.76]]}]}, "ground_state": {"method": "r²SCAN", "program": "dft", "energy_above_hull_meV_per_atom": 0, "magnetic_order": "none"}, "notes_on_the_results": {"notes": ["The wavevectors were chosen by the learned potentials PET-OMAD and PET-MAD, which give 14.8 and 14.9 × 10⁻⁶/K for the mean coefficient at 300 K, on structures that the potentials relaxed and DFT didn't. In our tests on smaller cells such a set typically missed a denser one's mean coefficient by 1%, and one time in ten by 4%.", "By 1300 K its mean length has changed by over 1.7%, beyond which this first-order theory isn't trusted. At face value, and if the crystal stays solid, its mean coefficient is 15.3 × 10⁻⁶/K at 1300 K, which isn't counted as a result.", "No mode at these wavevectors has a negative Grüneisen parameter.", "In DFT the crystal has no imaginary mode at the wavevectors that were calculated for these numbers, near the volume that zero-point motion gives it. The electrons are smeared by 0.25 eV, which can hide an instability that comes from states near the Fermi level. The crystal is stable throughout the zone in the learned potentials PET-OMAD, PET-MAD and PET-OMat, on structures that the potentials relaxed and DFT didn't.", "A separate calculation of its harmonic spectrum, by frozen waves, found no imaginary mode at its own wavevectors."]}, "run_times": {"this_property": ["The learned potential PET-OMAD, relaxation, and quasi-harmonic phonons in supercells (24-atom unit cell): 1.7 min on 4 vCPUs (Intel Xeon).", "The learned potential PET-MAD, relaxation, and quasi-harmonic phonons in supercells (24-atom unit cell): 2.6 min on 4 vCPUs (Intel Xeon).", "The learned potential PET-OMat, relaxation, and quasi-harmonic phonons in supercells (24-atom unit cell): 97 s on 4 vCPUs (Intel Xeon).", "r²SCAN single point, 10 runs (24 atoms, 5×5×5 k-mesh): 32 to 52 s each on 4 vCPUs (Intel Xeon), summing to 6.7 min.", "r²SCAN single point, 12 runs (48 atoms, 60 k-points): 44 s to 3.7 min each on 16 vCPUs, summing to 24 min.", "Together these used 7.1 vCPU-hours."]}}